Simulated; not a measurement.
{"formula": "Ca2BN2H", "space_group": "Pnma", "property": "Bader charges", "method": {"name": "r²SCAN, with Bader's analysis of the density", "program": "our DFT code", "known_error": "In our tests on over 100 crystals, our DFT code's and VASP's mean charges of an element differed by 0.01 e in the median, and by about 0.3 e at most, in perchlorates, where our DFT code's match a calculation with all the electrons."}, "notes": ["Sites are numbered by element in the order of the structure's list, and are given only where an element's atoms differ by 0.05 e or more.", "A Bader charge is not an oxidation state: in a salt it's usually smaller, and in an alloy it also counts how the atoms share the space.", "Our own script averages the atoms' charges, and gives any maximum of the density on a bond between two like atoms of a non-metal or metalloid to those atoms.", "The remaining notes are on the crystal's structure and ground state.", "The gap in r²SCAN is typically 20 to 30% too narrow, by our tests."], "values": {"mean_charges_e": {"Ca": 1.54, "B": 2.09, "N": -2.2, "H": -0.76}, "charges_of_unlike_sites_e": {"N1": -2.23, "N2": -2.17}, "mean_basin_volumes_Å3": {"Ca": 12.9, "B": 3.5, "N": 20.3, "H": 13.3}}, "structure": {"cell": {"a": 9.158, "b": 3.654, "c": 9.953}, "sites": [["Ca", "4c", 0.0264, 0.25, 0.1557], ["Ca", "4c", 0.1768, 0.25, 0.5241], ["B", "4c", 0.2344, 0.25, 0.8236], ["N", "4c", 0.1525, 0.25, 0.9359], ["N", "4c", 0.321, 0.25, 0.7171], ["H", "4c", 0.4592, 0.25, 0.104]], "relaxed_in": "r²SCAN", "starting_structure": "a measured one from the Crystallography Open Database"}, "ground_state": {"method": "r²SCAN", "program": "our DFT code", "energy_above_hull_meV_per_atom": 0, "magnetic_order": "none"}, "run_times": {"this_property": ["Our DFT code, r²SCAN single point with Bader charges (24 atoms, 126 k-points): 7 s on 16 vCPUs (AMD EPYC)."]}}